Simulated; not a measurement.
{"formula": "NaAg2Br4", "space_group": "Imma", "property": "band gap", "method": {"name": "HSE06, without phonons or spin–orbit coupling", "program": "dft", "known_error": "In our tests HSE06 closed several narrow gaps, of up to 0.3 eV, and an optical one of 0.75 eV. A zero can also be false where the real crystal has a lower symmetry."}, "notes": ["The calculation keeps the crystal's symmetry, so it could miss a gap that needs orbitals or charges to order, or atoms to pair."], "caution": "The crystal's structure or ground state is in some doubt; see the notes after the results.", "structure": {"cell": {"a": 8.232, "b": 8.994, "c": 9.546}, "sites": [["Na", "4a", 0, 0, 0], ["Ag", "4c", 0.25, 0.25, 0.25], ["Ag", "4e", 0, 0.25, 0.7097], ["Br", "8h", 0, 0.0434, 0.2913], ["Br", "8i", 0.2233, 0.25, -0.0429]], "relaxed_in": "r²SCAN+rVV10", "starting_structure": "a calculated one from the Alexandria database"}, "values": {"band_gap_eV": 0.0}, "ground_state": {"method": "r²SCAN+rVV10", "program": "dft", "energy_above_hull_meV_per_atom": 27, "band_gap_eV": 0.0, "magnetic_order": "none"}, "notes_on_the_results": {"notes": ["The remaining notes are on the crystal's structure and ground state.", "The crystal's relaxation moved far from the starting structure.", "By the formula's charges, there are holes on its Ag or its anions, which r²SCAN+rVV10 may spread too far. So the real crystal may have moments or a gap, as most other salts with such holes do in our calculations."]}, "run_times": {"this_property": ["HSE06 single point with band energies (14 atoms, 45 k-points, bands at 8 k-points): 26 s on 16 vCPUs (AMD EPYC).", "HSE06 single point (14 atoms, 45 k-points): 23 s on 16 vCPUs (Intel Xeon).", "Together these used 13 vCPU-minutes."]}}